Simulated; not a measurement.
{"formula": "LaCo2Ga", "space_group": "Pmma", "property": "Bader charges", "method": {"name": "r²SCAN, with Bader's analysis of the density", "program": "our DFT code", "known_error": "In our tests on over 100 crystals, our DFT code's and VASP's mean charges of an element differed by 0.01 e in the median, and by about 0.3 e at most, in perchlorates, where our DFT code's match a calculation with all the electrons."}, "notes": ["Sites are numbered by element in the order of the structure's list, and are given only where an element's atoms differ by 0.05 e or more.", "A Bader charge is not an oxidation state: in a salt it's usually smaller, and in an alloy it also counts how the atoms share the space.", "Our own script averages the atoms' charges, and gives any maximum of the density on a bond between two like atoms of a non-metal or metalloid to those atoms.", "Electrons between the atoms, as in an electride, count as an atom's unless the density has a maximum there.", "The remaining notes are on the crystal's structure and ground state.", "r²SCAN puts the magnetic metals Cr, Fe and Co too low in energy beside many of their compounds, so one that has been made can seem unstable, most of all where that element is among its competing phases.", "r²SCAN can give a metal moments that are too large, or that the real one lacks, and can choose the wrong order."], "caution": "The crystal's structure or ground state is in some doubt; see the notes after the results.", "values": {"mean_charges_e": {"La": 1.33, "Co": -0.32, "Ga": -0.68}, "charges_of_unlike_sites_e": {"Co1": -0.29, "Co2": -0.36}, "mean_basin_volumes_Å3": {"La": 22.9, "Co": 13.9, "Ga": 22.6}}, "structure": {"cell": {"a": 5.205, "b": 3.938, "c": 7.153}, "sites": [["La", "2e", 0.25, 0, 0.3211], ["Co", "2b", 0, 0.5, 0], ["Co", "2e", 0.25, 0, 0.9285], ["Ga", "2f", 0.25, 0.5, 0.7037]], "relaxed_in": "r²SCAN", "starting_structure": "a calculated one from the Alexandria database"}, "ground_state": {"method": "r²SCAN", "program": "our DFT code", "energy_above_hull_meV_per_atom": 55, "magnetic_order": "antiferromagnetic", "kind_of_order_is_decided_in_this_method": false}, "notes_on_the_results": {"notes": ["The remaining notes are on the crystal's structure and ground state.", "The magnetic order is undecided, since the lowest states are too close to rank with confidence."]}, "run_times": {"this_property": ["Our DFT code, r²SCAN single point with Bader charges (16 atoms, 330 k-points, spin-polarised): 47 s on 16 vCPUs (AMD EPYC)."]}}